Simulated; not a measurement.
{"formula": "Y2Ge5", "space_group": "Pmmn", "property": "pair of antisites", "of": {"defect": "Ge and Y on each other's sites", "charge": 0}, "method": {"name": "r²SCAN supercell, relaxed in a fixed cell", "program": "dft", "known_error": "It wasn't checked against measurement; in our tests larger cells changed it by up to 0.52 eV, and may change it by more where the two atoms aren't neighbours or leave their sites."}, "notes": ["Two nearby atoms of unlike elements, from among Ge and Y, were exchanged in a supercell of 84 atoms that repeats every 8.9 Å, and all atoms were relaxed in the fixed cell.", "An element's sites are numbered in the order in which the structure lists them."], "structure": {"origin_choice": 2, "cell": {"a": 3.897, "b": 4.011, "c": 18.832}, "sites": [["Y", "2a", 0.25, 0.25, 0.1255], ["Y", "2b", 0.25, 0.75, 0.6865], ["Ge", "2a", 0.25, 0.25, 0.4356], ["Ge", "2a", 0.25, 0.25, 0.5667], ["Ge", "2a", 0.25, 0.25, 0.8232], ["Ge", "2b", 0.25, 0.75, 0.0038], ["Ge", "2b", 0.25, 0.75, 0.2611]], "relaxed_in": "r²SCAN", "starting_structure": "a calculated one, made by putting other elements into a structure from the Materials Project or the Crystallography Open Database and relaxing it with the learned potential PET-OMat"}, "values": {"energy_to_exchange_two_nearby_atoms_eV": 2.28}, "ground_state": {"method": "r²SCAN", "program": "dft", "energy_above_hull_meV_per_atom": 38, "magnetic_order": "none"}, "notes_on_the_results": {"notes": ["The cheapest pair is Ge4–Y1 (3.12 Å), whose exchange takes 2.28 eV.", "The mean distance to the atoms that were nearest to each site goes from 2.94 to 3.23 Å with Y on Ge4's site (3 Y and 5 Ge, which end at 2.77 to 3.89 Å) and from 3.07 to 3.16 Å with Ge on Y1's site (9 Ge and 1 Y, which end at 2.53 to 3.64 Å). Those atoms are each site's nearest before the swap, and needn't be so afterwards. The distances that shorten by 0.4 Å or more, to under 3.6 Å, are 1 Ge–Y from 3.90 to 2.95 Å, 2 Ge–Y from 3.95 to 3.17 Å, 2 Ge–Ge from 2.96 to 2.53 Å and 1 Ge–Ge from 3.12 to 2.56 Å. In all, 1 Ge and 1 Y move by 1.0 Å.", "A learned potential (PET-OMat) gave DFT its first guesses, and found no other low minimum by pushing the atoms around this pair, leaving aside any in which it goes back. Also relaxed: Ge3–Y1 (2.96 Å), 0.26 eV higher; Ge4–Y1 (3.05 Å), 0.34 eV higher; Ge1–Y2 (3.01 Å), 0.56 eV higher; Ge2–Y2 (3.02 Å), 0.80 eV higher; Ge1–Y1 (5.84 Å), 1.07 eV higher. That comparison is only on the relaxation's coarser k-points. Further pairs were relaxed only with that potential, which puts Ge3–Y2 (3.26 Å), Ge4–Y2 (5.98 Å), Ge4–Y2 (6.47 Å) and Ge5–Y1 (3.25 Å) higher, though it can misrank them, but can't rule out Ge5–Y2 (2.96 Å) and Ge2–Y1 (6.44 Å)."]}, "run_times": {"this_property": ["The learned potential PET-OMat, relaxations of a supercell with an antisite pair (84 atoms, 12 defect positions): 2.0 min on 16 vCPUs (Intel Xeon).", "r²SCAN relaxation in a fixed cell, 2 runs (84 atoms, 12 k-points): 7 s (6 steps) and 8 s (7 steps) on one H100 GPU.", "r²SCAN relaxation in a fixed cell, 5 runs (84 atoms, 12 k-points): from 67 s (4 steps) to 4.2 min (11 steps) on 16 vCPUs, summing to 15 min.", "r²SCAN single point, 3 runs: from 36 s (14 atoms, 576 k-points) to 8.0 min (84 atoms, 96 k-points) on 16 vCPUs, summing to 15 min.", "r²SCAN single point (14 atoms, 72 k-points): 15 s on 4 vCPUs (AMD EPYC 9R45).", "Together these used 8.4 vCPU-hours and 15 s of an H100.", "Its runs, timed or not, include those on the perfect crystal."]}}